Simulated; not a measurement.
{"formula": "C", "space_group": "Fd-3m", "property": "point defect", "of": {"defect": "interstitial Na"}, "method": {"name": "r²SCAN supercell at one k-point, searched from several starting structures in PBEsol, corrected for its size, and set against HSE06's band edges, with the energies of the states that are stable or nearly so from a larger supercell of 280 atoms", "program": "VASP 6.6.1, with our DFT code for the band edges and the permittivity, and pydefect 0.10.1 for the correction", "known_error": "This sort of defect wasn't checked systematically, but donors' levels deeper than 0.1 eV were 0.4 eV from measured ones on average, and anion vacancies' 0.6 eV; formation energies were 0.5 eV off for Schottky and Frenkel pairs, nearly all in halides, and a like calculation of neutral oxygen vacancies was 0.8 eV off; those tests had no larger supercell."}, "notes": ["Charges from +1 to −3 were calculated, in a supercell of 128 atoms whose images lie 10.1 Å apart. There, at one mean-value k-point, away from Γ, VASP relaxed seven defect structures with PBEsol, and then, with r²SCAN, the best at each charge that the defect held. A relaxation stops, often at its first step in the second functional, once it is predicted to gain under 4 meV more in the first or 8 meV in the second, and that gain is counted. One that runs out of steps may have up to 50 meV left. The size correction (after Kumagai and Oba) uses a static permittivity of 5.8.", "The remaining notes are on the crystal's structure and ground state.", "A real form can lie above another if it is made at high pressure or temperature. DFT can also misrank two forms, as r²SCAN puts rutile above anatase, and hcp Co above bcc.", "The gap in r²SCAN is typically 20 to 30% too narrow, by our tests."], "caution": "Some of these results are doubtful; see the notes after them.", "structure": {"origin_choice": 2, "cell": {"a": 3.56}, "sites": [["C", "8a", 0.125, 0.125, 0.125]], "relaxed_in": "r²SCAN", "starting_structure": "a measured one from the Crystallography Open Database"}, "values": {"host_band_gap_eV": 5.3, "stable_charges": [1, 0], "further_charges_may_be_stable": true, "transition_levels": [{"charges": "+1/0", "above_valence_band_eV": 3.81, "below_conduction_band_eV": 1.5}], "formation_energy_with_fermi_level_at_valence_band_top_eV": {"+1": 14.9, "0": 18.71}, "formation_energy_with_fermi_level_in_mid_gap_eV": 17.55, "growth_for_these_energies": {"favours_the_defect": "most", "chemical_potentials_from_elements_at_0_K_eV": {"Na": -0.09}, "in_equilibrium_with": ["the phases into which the crystal would decompose, in its place", "elemental C", "solid NaC₆₄ from the Materials Project"]}, "unpaired_electrons": {"+1": 0, "0": 1}, "capture_of_a_carrier": {"charge_before": 0, "captures": "hole", "zero_phonon_line_eV": 3.81, "relaxation_energy_eV": 1.16, "mean_phonon_energy_meV": 61, "huang_rhys_factor": 19.0, "classical_barrier_to_nonradiative_capture_eV": 1.52, "emission_peak_if_radiative_eV": 2.65, "emission_width_at_300_K_eV": 0.69}}, "ground_state": {"method": "r²SCAN", "program": "our DFT code", "energy_above_hull_meV_per_atom": 113, "magnetic_order": "none"}, "notes_on_the_results": {"notes": ["Aligned by the mean electrostatic potential, HSE06's valence-band top lies 0.60 eV below r²SCAN's, and its conduction-band bottom 0.38 eV above r²SCAN's, whose gap is 4.32 eV with the supercell's settings. Unless it is said below, a deep level stays put while those edges move, so its depth changes by that edge's shift.", "With r²SCAN, VASP also relaxed the states that are stable or nearly so in a larger supercell, of 280 atoms whose images lie 12.8 Å apart, and corrected them likewise. That changed their energies by −0.14 eV at +1, −0.30 eV at 0, −0.56 eV at −1 and −0.55 eV at −2. The results include those changes, while the structures, the relaxation that follows a capture and any other state's energy are the first cell's. Counting from the valence-band top, the first cell alone gave (+1/0) at 3.97 eV; (0/−1) at 4.70 eV. Not all of that is settled. A still larger cell might move (+1/0), (0/−1) and the formation energy by up to as much again, either way.", "At a charge of +1, it has 10 C at 1.72 to 1.91 Å. At a charge of 0, with one unpaired electron and 70% of the atoms' spin on two C, it has 10 C at 1.72 to 2.02 Å. At a charge of −1, it has 10 C at 1.72 to 2.07 Å.", "These energies put the crystal 113 meV per atom above its competing phases of other formulas, so it is taken as level with them, which narrows the chemical potentials' range or fixes them. From its element at 0 K, whatever else that would form, it costs 0.09 eV less.", "At a charge of 0 the defect can capture a hole from the valence-band top, which frees 3.81 eV. The atoms then move, by 1.8 amu^½ Å in mass-weighted distance, and give 1.16 eV to phonons, so the emission peaks at 2.65 eV. By the forces that set off that motion, the phonons' mean energy is 61 meV, and so the Huang–Rhys factor is 19. That makes the band 0.62 eV wide at half its height in the cold, and 0.69 eV at 300 K. The two states' parabolas cross 1.5 eV up, which is the classical barrier to capture without light. Any error in HSE06's gap passes into these energies. Stiff modes rule the phonons' mean energy, so the Huang–Rhys factor is a lower bound. In our tests in GaN, this method's emission peaks were 0.15 to 0.9 eV too low.", "At a charge of −1 the defect has more electrons than its kind usually holds. The extra electrons may be trapped on the host's atoms beside it, and no run shows whether they would be lower if trapped far away.", "A charge more negative than 0 would be unusual for this defect, and isn't counted. Whether a charge more negative than 0 is stable isn't known, since that turns on an energy that this method can't give.", "These numbers aren't settled, and are only for information. With the Fermi level at the valence-band top, the formation energy came out at 23.16 eV at a charge of −1, 28.72 eV at −2 and 35.26 eV at −3. Counted from the valence-band top, the runs put the level (0/−1) at 4.44 eV.", "No growth is in equilibrium with so unstable a crystal. Its own atoms' chemical potentials are on average 0.11 eV higher than those that are used, and one element's may be many times that, which would shift the formation energies, but not the levels.", "Only its likeliest places were calculated, so a lower one may have been missed. At a charge of −1 the larger supercell changed the energy by far more than is usual, so the two cells may have relaxed to different structures, and the energies and levels there are less sure. Only the nearest neighbours are listed, so longer bonds may be left out. HSE06 often makes so wide a gap too narrow, by a few tenths of an eV or, in the widest, by over 2 eV, so levels may lie further from one edge or both than is given, and one just inside the true gap may be missed. The edges' error also passes into the formation energies of charged states, and of those with a shallow or localised carrier.", "The functionals r²SCAN, HSE06 and DD-RSH-CAM agree that this defect can turn positive (a donor level), and that it is stable at a charge of +1 and 0. A level counts here however deep it is, and needn't dope the crystal. Further charges may be stable in each. The one level that can be compared is (+1/0): r²SCAN, HSE06 and DD-RSH-CAM put it 72%, 74% and 73% of the way up their gaps, and differ by 2% of the gap. These results aren't independent: each hybrid starts from r²SCAN's structures and spins and tries no other charge, and r²SCAN takes HSE06's band edges.", "Across a series of dopants between the atoms in this crystal, r²SCAN, HSE06 and DD-RSH-CAM mostly agree on the trend of the levels that all three give as values. Among 16 dopants, 144 pairs of those levels have the same charges and lie at least 5% of the gap apart in some functional, and all three put 138 of these pairs in the same order. That leaves out any level that one of them doesn't settle, on which they may agree less. On whether a dopant can turn positive, negative, both or neither anywhere in the gap, they agree for 16 of the 16 whose stable charges all three give.", "The remaining notes are on the crystal's structure and ground state.", "Another structure of this formula, a measured one (COD 1200018) in space group R-3m, whose strongest bonds, judged by their lengths, form layers, lies 113 meV per atom below the crystal."]}, "run_times": {"this_property": ["Our DFT code, r²SCAN single point (2 atoms, 9×9×9 k-mesh): 3 s on 4 vCPUs (AMD EPYC).", "Our DFT code, HSE06 single point with band energies (2 atoms, 432 k-points, bands at 2 k-points): 3 s on 16 vCPUs (Intel Xeon).", "Our DFT code, r²SCAN single point with band energies (2 atoms, 12×12×12 k-mesh, bands at 4 k-points): 2 s on 4 vCPUs (AMD EPYC).", "Our DFT code, r²SCAN DFPT Γ-point phonons, permittivity and Born charges with their ground state (2 atoms, 9×9×9 k-mesh, further k-points of its own for the field's response): 4 s on 4 vCPUs (AMD EPYC).", "pydefect, finite-size charge corrections, 14 runs: 2 to 3 s each on 4 vCPUs (AMD EPYC), summing to 30 s.", "Its runs, timed or not, include those on the perfect crystal, and any on an element, but not those behind its hull of competing phases."]}}